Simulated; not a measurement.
{"formula": "Sr2Cu6GaAl", "space_group": "R-3m", "property": "relaxed structure and formation energy", "method": {"name": "r²SCAN", "program": "dft", "known_error": "On alloys and other crystals with few anions or none in our tests, it missed measured formation enthalpies by 0.05 eV per atom and volumes by 1.5% on average. Its competing phases and elements may have used any of our builds. Put on one zero, their energies agreed within 0.13 meV per atom in nine of ten, but about one magnetic run in fifty ended in another state."}, "notes": ["The hull is built from a list of measured and predicted phases of these elements, in the same method. Most of those were relaxed by a learned potential and then loosely by DFT, which in a few left the potential's cell as it was.", "In our tests the cohesive energies of 22 transition metals missed by 0.4 eV per atom on average, and a compound carries its elements' errors in proportion.", "The states at the Fermi level are averaged over about 0.1 eV.", "The formation energy is relative to fcc Sr (ferromagnetic in r²SCAN, unlike the real metal; the moments lower that metal by about 8 meV per Sr atom), fcc Cu, α-Ga and fcc Al.", "Our list of phases has no other structure of this formula, so none was compared."], "structure": {"cell": {"a": 6.315, "c": 16.577}, "sites": [["Sr", "6c", 0, 0, 0.2084], ["Cu", "18h", 0.1293, 0.8707, 0.6219], ["Ga", "3a", 0, 0, 0], ["Al", "3b", 0, 0, 0.5]], "relaxed_in": "r²SCAN", "before_relaxation": {"source": "a calculated one from the Alexandria database", "space_group": "C2/m", "cell": {"a": 11.059, "b": 6.401, "c": 6.635, "beta": 123.07}, "sites": [["Sr", "4i", 0.2077, 0, 0.6255], ["Cu", "4i", 0.2495, 0, 0.1388], ["Cu", "8j", 0.0577, 0.3068, 0.8666], ["Ga", "2a", 0, 0, 0], ["Al", "2d", 0, 0.5, 0.5]]}}, "values": {"formation_energy_eV_per_atom": -0.126, "energy_above_hull_meV_per_atom": 92, "cohesive_energy_eV_per_atom": 3.46, "band_gap_eV": 0.0, "states_at_fermi_level_per_eV_per_atom": 0.44, "unenhanced_sommerfeld_coefficient_mJ_per_K2_per_mol_of_atoms": 1.04, "density_g_per_cm3": 5.68, "volume_Å3_per_atom": 19.08, "magnetic_order": "none", "dimensions_of_bonding": 3, "is_polar": false, "nearest_neighbours_Å": {"Cu–Ga": 2.35, "Cu–Al": 2.47, "Sr–Cu": 3.15}, "neighbours": {"Sr": "12 Cu (3 at 3.15, 6 at 3.45 and 3 at 3.51 Å), 1 Ga at 3.45 Å, 3 Al at 3.71 Å and 3 Sr at 3.90 Å", "Cu": "1 Ga at 2.35 Å, 4 Cu (2 at 2.45 and 2 at 2.68 Å), 1 Al at 2.47 Å and 4 Sr (1 at 3.15, 2 at 3.45 and 1 at 3.51 Å)", "Ga": "6 Cu at 2.35 Å and 2 Sr at 3.45 Å", "Al": "6 Cu at 2.47 Å and 6 Sr at 3.71 Å [icosahedron]"}, "lowest_mixture_of_other_formulas": [{"formula": "SrCu2Ga", "space_group": "R-3m", "share_of_atoms": 0.4, "formation_energy_eV_per_atom": -0.279, "structure_is_from": "the Materials Project"}, {"formula": "SrCu2Al", "space_group": "R-3m", "share_of_atoms": 0.32, "formation_energy_eV_per_atom": -0.258, "structure_is_by_analogy": true}, {"formula": "SrCu13", "space_group": "Fm-3c", "share_of_atoms": 0.21, "formation_energy_eV_per_atom": -0.031, "structure_is_by_analogy": true}, {"formula": "SrCu9Al4", "space_group": "I4/mcm", "share_of_atoms": 0.07, "formation_energy_eV_per_atom": -0.254, "structure_is_from": "Alexandria"}], "energy_above_that_mixture_meV_per_atom": 92}, "notes_on_the_results": {"notes": ["DFT reaches this structure both by itself and after a learned potential has taken the relaxation's first steps. No distortion of lower symmetry was looked for, except any that an order of spins or orbitals brings, so the crystal may be unstable against one.", "The crystal's relaxation began in space group C2/m with 10 atoms in the primitive cell, and ended within 0.03 Å of the higher symmetry of space group R-3m.", "No lower state came from starting with parallel spins."]}, "run_times": {"relaxation_and_ground_state": ["The learned potential PET-MAD, first guess at the structure, which DFT may not use (10 atoms): 11 s on 4 vCPUs (AMD EPYC).", "r²SCAN single point, 3 runs (10 atoms): from 9 s (48 k-points, spin-polarised) to 13 s (180 k-points, light settings) on 4 vCPUs, summing to 32 s.", "r²SCAN single point, 2 runs (10 atoms, 180 k-points, spin-polarised, light settings): 12 s each on 16 vCPUs (Intel Xeon).", "r²SCAN relaxation, 3 runs (10 atoms): from 7 s (72 k-points, 4 steps) to 30 s (480 k-points, 4 steps) on 16 vCPUs (Intel Xeon), summing to 58 s.", "r²SCAN single point with band energies (10 atoms, 288 k-points, bands at 340 k-points): 35 s on 16 vCPUs (Intel Xeon).", "Together these used 34 vCPU-minutes."]}}